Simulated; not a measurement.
{"material": "amorphous Sn₆₆In₁₆Si₁₂Zn₆ oxide", "family": "amorphous oxide semiconductors", "design": {"base": "Sn", "second": "Zn", "second_percent": 6, "third": "In", "third_percent": 16, "fourth": "Si", "fourth_percent": 12}, "nominal_atomic_percent": {"In": 5.59, "O": 65.03, "Si": 4.2, "Sn": 23.08, "Zn": 2.1}, "method": "One cell of this glass, which learned potentials quenched from the melt and DFT then relaxed. One cell's values scatter about the glass's. Springs kept the hot anions from pairing. So fast a quench leaves more disorder than a real glass has, and the composition may really crystallise or unmix. VASP then calculated the cells in r²SCAN+rVV10 at one k-point, without spin. A cell counts as relaxed if no force is over 0.15 eV/Å. A learned potential proposes how the ions follow a strain or a field, and directions in which it slides are pinned. That can leave one cell's modulus a fifth too high. The moduli are Voigt's averages, an upper bound. Neighbours are counted within 1.32 times the cation's usual distance to its three nearest anions, and their means are over the cations. The mean bond length averages each kind of bond's median. The formation energy is from the elements' crystals and molecules, whose runs had their own cutoff and k-meshes, with no correction. The electrons' responses are plain r²SCAN's. ε∞ is from our DFT code, by perturbation theory on a 3×3×3 mesh, with the cells as VASP had relaxed them. The ions' part of κ is VASP's, with Born charges from a finite field at one k-point. The spectrum is VASP's, of independent electrons on a 3×3×3 mesh, with the empty bands raised by HSE06's shift. Tauc's line is fitted where α is 30,000 to 200,000 per cm, and no gap is given where it ends well below the cells' lowest transitions. The index is at 633 nm, from our DFT code's ε∞, with that spectrum's dispersion.", "check_against_measurements": {"summary": "Against measurements on dense films and bulk glasses of oxides and oxynitrides, this method's mean error, and its root-mean-square error in a change, were: density 1% low and 5% (45 cases); Young's modulus 18% low and 21% (29 cases); index 1% high and 3% (34 cases); dielectric constant κ 3% low and 37% (76 cases); Tauc gap 13% low and 23% (31 cases, and 1 with no value). Over amorphous materials of all sorts, they were 1% high and 2% for 50 bond lengths, and 1% high and 13% for 53 coordination numbers. No formation energy or thermal conductivity was compared. Those cases had ε∞ from VASP's finite field at one k-point, so the index and κ with our DFT code's ε∞ haven't been compared with measurements.", "properties": {"density": {"bar": "met", "least_change_taken_as_resolved": "12%"}, "Young's modulus": {"bar": "missed, with an error in a change of 21% (23% among films), against a bar of 11% and 64% for predicting no change", "least_change_taken_as_resolved": "26%"}, "refractive index": {"bar": "missed, with an error in a change of 4.1% among films, against a bar of 3.5% and 19% for predicting no change", "least_change_taken_as_resolved": "7%"}, "dielectric constant κ": {"bar": "missed, with an error in a change of 37% (45% among films), against a bar of 15% and 90% for predicting no change", "least_change_taken_as_resolved": "57%"}, "mean bond length": {"bar": "missed, with an error in a change of 2.7% among films, against a bar of 2% and 22% for predicting no change", "least_change_taken_as_resolved": "4%"}, "mean coordination number": {"bar": "missed, with an error in a change of 13% (15% among films), against a bar of 10% and 69% for predicting no change", "least_change_taken_as_resolved": "17%"}}}, "atoms_in_the_cell": {"In": 6, "O": 65, "Si": 4, "Sn": 23, "Zn": 2}, "density_g_per_cm3": 6.166, "youngs_modulus_gpa": 120.529, "mean_coordination": 5.6, "mean_bond_length_angstrom": 2.051, "formation_energy_ev_per_atom": -1.864, "static_dielectric_constant": 13.772, "refractive_index": 2.079, "tauc_gap_ev": 2.419, "bulk_modulus_gpa": 107.13, "shear_modulus_gpa": 45.916, "electronic_dielectric_constant": 4.116, "hse06_gap_between_levels_at_gamma_ev": 2.18, "failures": [], "structure_from_the_learned_potential": {"cubic_cell_side_angstrom": 10.857, "positions_angstrom": {"In": [[2.032, 2.57, 9.295], [9.587, 9.737, 2.399], [4.025, 3.219, 1.334], [7.02, 7.088, 3.266], [10.462, 7.453, 4.872], [6.815, 0.499, 2.279]], "O": [[6.592, 2.589, 8.308], [2.852, 4.824, 2.059], [4.914, 9.082, 10.6], [7.363, 2.493, 1.469], [1.072, 0.555, 9.397], [8.646, 7.615, 6.343], [8.399, 0.961, 7.068], [10.736, 0.007, 6.589], [3.646, 1.504, 2.541], [7.913, 10.136, 0.973], [10.273, 5.621, 9.1], [6.958, 9.134, 8.151], [6.267, 8.611, 4.79], [2.054, 2.574, 0.637], [8.404, 5.714, 1.271], [5.348, 9.481, 2.344], [3.568, 1.99, 5.186], [10.505, 2.684, 5.844], [10.572, 8.487, 0.982], [1.845, 8.234, 9.989], [8.764, 2.665, 3.948], [8.454, 4.359, 6.927], [5.162, 6.091, 3.125], [10.05, 3.332, 0.959], [2.548, 6.637, 8.139], [2.59, 10.107, 3.485], [3.561, 7.886, 4.492], [5.414, 1.272, 0.595], [0.56, 5.597, 0.587], [10.569, 9.394, 4.298], [1.337, 8.077, 6.054], [7.61, 5.026, 3.877], [2.692, 4.627, 9.849], [6.151, 6.03, 5.983], [9.797, 10.07, 9.441], [7.709, 4.316, 10.064], [10.21, 4.854, 3.098], [7.178, 6.179, 8.341], [10.46, 5.694, 5.959], [8.832, 1.971, 9.724], [2.135, 1.973, 7.222], [5.705, 0.559, 6.834], [8.422, 7.661, 10.148], [2.58, 10.61, 0.685], [3.34, 10.2, 5.939], [8.43, 0.077, 3.673], [6.825, 0.425, 9.337], [1.009, 6.899, 3.197], [0.078, 2.928, 8.64], [3.995, 1.751, 9.148], [3.299, 5.374, 4.984], [5.935, 3.352, 5.768], [5.54, 0.624, 4.017], [9.016, 7.649, 3.134], [5.183, 3.997, 10.65], [4.591, 7.888, 7.216], [5.158, 3.227, 3.235], [4.636, 4.575, 8.067], [3.626, 10.114, 8.64], [1.339, 2.75, 3.222], [6.316, 7.406, 1.182], [3.558, 7.666, 1.523], [4.821, 6.461, 9.928], [0.127, 0.174, 1.444], [0.744, 0.791, 4.337]], "Si": [[6.912, 1.037, 7.761], [4.258, 4.926, 9.576], [4.486, 1.876, 3.9], [4.964, 8.347, 1.227]], "Sn": [[10.278, 6.684, 1.807], [9.41, 4.185, 5.101], [3.781, 0.899, 7.178], [1.41, 9.955, 5.237], [8.513, 3.896, 2.294], [3.68, 8.119, 9.054], [3.039, 6.946, 6.24], [7.111, 6.259, 10.504], [4.499, 9.648, 4.236], [9.626, 0.969, 5.061], [1.752, 0.848, 2.4], [7.919, 9.55, 9.869], [6.459, 4.419, 7.346], [4.123, 0.157, 10.369], [0.996, 3.987, 1.764], [9.167, 6.168, 7.579], [6.59, 7.899, 6.695], [0.788, 9.855, 10.67], [10.212, 0.935, 8.356], [5.393, 4.768, 4.555], [9.69, 3.8, 9.902], [3.038, 6.524, 3.073], [6.855, 2.377, 10.344]], "Zn": [[1.322, 6.255, 9.71], [1.566, 2.432, 5.33]]}}, "structure_relaxed_by_dft": {"cubic_cell_side_angstrom": 10.819, "positions_angstrom": {"In": [[2.023, 2.578, 9.267], [9.548, 9.706, 2.395], [4.013, 3.19, 1.324], [6.978, 7.092, 3.284], [10.439, 7.397, 4.834], [6.79, 0.511, 2.276]], "O": [[6.571, 2.572, 8.264], [2.846, 4.804, 2.034], [4.929, 9.06, 10.544], [7.328, 2.499, 1.457], [1.073, 0.578, 9.375], [8.624, 7.58, 6.29], [8.367, 0.957, 7.03], [10.702, 10.797, 6.586], [3.64, 1.479, 2.549], [7.881, 10.102, 0.978], [10.231, 5.625, 9.082], [6.983, 9.154, 8.083], [6.244, 8.596, 4.778], [2.034, 2.549, 0.655], [8.395, 5.665, 1.228], [5.332, 9.452, 2.338], [3.567, 1.996, 5.186], [10.455, 2.652, 5.857], [10.535, 8.462, 0.967], [1.825, 8.214, 9.939], [8.721, 2.639, 3.944], [8.427, 4.349, 6.903], [5.142, 6.062, 3.086], [10.017, 3.286, 0.989], [2.547, 6.59, 8.112], [2.564, 10.05, 3.475], [3.57, 7.841, 4.473], [5.387, 1.281, 0.602], [0.536, 5.545, 0.565], [10.522, 9.342, 4.282], [1.342, 8.027, 6.03], [7.577, 5.02, 3.866], [2.683, 4.605, 9.837], [6.112, 6.015, 5.951], [9.769, 10.043, 9.402], [7.676, 4.309, 9.987], [10.179, 4.831, 3.11], [7.148, 6.187, 8.293], [10.451, 5.655, 5.944], [8.808, 1.959, 9.709], [2.1, 1.97, 7.204], [5.668, 0.54, 6.799], [8.399, 7.636, 10.113], [2.574, 10.559, 0.693], [3.319, 10.163, 5.925], [8.38, 0.062, 3.679], [6.785, 0.428, 9.314], [1.005, 6.863, 3.153], [0.073, 2.957, 8.61], [3.995, 1.767, 9.118], [3.286, 5.326, 4.962], [5.921, 3.327, 5.74], [5.535, 0.622, 4.02], [8.977, 7.614, 3.11], [5.182, 3.991, 10.615], [4.577, 7.871, 7.193], [5.154, 3.214, 3.21], [4.613, 4.556, 8.032], [3.592, 10.089, 8.602], [1.36, 2.754, 3.25], [6.308, 7.376, 1.18], [3.545, 7.646, 1.487], [4.812, 6.445, 9.885], [0.116, 0.188, 1.442], [0.716, 0.783, 4.315]], "Si": [[6.879, 1.01, 7.725], [4.243, 4.91, 9.545], [4.485, 1.874, 3.899], [4.958, 8.324, 1.211]], "Sn": [[10.224, 6.662, 1.77], [9.39, 4.156, 5.091], [3.755, 0.91, 7.149], [1.389, 9.915, 5.234], [8.476, 3.881, 2.304], [3.662, 8.097, 9.021], [3.042, 6.898, 6.215], [7.076, 6.239, 10.457], [4.475, 9.624, 4.225], [9.578, 0.942, 5.063], [1.744, 0.841, 2.404], [7.894, 9.524, 9.84], [6.437, 4.401, 7.316], [4.105, 0.163, 10.332], [0.993, 3.972, 1.784], [9.145, 6.153, 7.548], [6.574, 7.874, 6.676], [0.779, 9.834, 10.633], [10.18, 0.953, 8.328], [5.378, 4.749, 4.528], [9.662, 3.797, 9.903], [3.034, 6.506, 3.04], [6.821, 2.376, 10.297]], "Zn": [[1.303, 6.243, 9.665], [1.563, 2.444, 5.313]]}}, "run_times": ["r²SCAN response to a field in our DFT code, 4 runs (98 to 100 atoms): 28 to 35 s each on one H100."]}